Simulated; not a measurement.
{"material": "Si₀.₀₉₃₇₅Ge₀.₉₀₆₂₅/Si₀.₄₀₆₂₅Ge₀.₅₉₃₇₅ on Si₀.₇₅Ge₀.₂₅(001)", "family": "junctions of silicon, germanium and tin", "design": {"substrate": "Si0.75Ge0.25", "face": "001", "first": "Si0.09375Ge0.90625", "second": "Si0.40625Ge0.59375"}, "junction": "Si₀.₀₉₃₇₅Ge₀.₉₀₆₂₅/Si₀.₄₀₆₂₅Ge₀.₅₉₃₇₅ on Si₀.₇₅Ge₀.₂₅(001)", "substrate": "Si0.75Ge0.25", "face": "001", "method": "VASP. Each layer is strained to the substrate's lattice and relaxed in r²SCAN+rVV10. Its band edges are HSE06's, plus the shift that spin–orbit coupling gives the valence edge in r²SCAN. A superlattice of the two, relaxed in r²SCAN, lines them up. An alloy's conduction edge is the centre of its lowest unfolded valley. Its valence edge comes from the centre of its cell's three top levels, split again by the standard three-band formula, with its parents' calculated splitting under this strain and the cell's own strength of spin–orbit coupling.", "check_against_measurements": {"summary": "Against 19 measured junctions on (001), the barrier for holes missed by 0.10 eV on average, which passed narrowly. Most were measured by only one laboratory each, 17 have pure silicon as one side, and only three differ in tin, by up to 10%. The four barriers for electrons all join silicon to alloys with at most 35% germanium, so those in germanium-rich or tin alloys are unchecked, as are junctions of germanium with its tin alloys, the (110) face and the gaps.", "properties": {"barrier for holes": {"bar": "met", "least_change_taken_as_resolved": "0.2 eV"}, "barrier for electrons": {"bar": "missed, with only four measured junctions against the six needed, though those were 0.05 eV off on average", "least_change_taken_as_resolved": "0.2 eV"}}}, "limits": "The atoms are at rest and the interfaces abrupt. Each layer is taken as coherent and uniform, whether or not it could be grown so. This method's gaps are mostly too small, by up to about 0.3 eV in cubic III–V compounds, 0.5 in cubic II–VI ones and 0.9 in ZnO, so it can close a narrow gap that is really open. Against the centre of the top levels in cells of 256 atoms, in r²SCAN without spin–orbit coupling, an alloy's valence edge was mostly within 0.04 eV, but up to 0.12 too low in alloys of very unlike anions, whose highest, partly localised level lay up to 0.18 above it. The small cell also mixes the valleys, so the conduction edge can lie 0.3 eV above the cell's lowest level, and is then uncertain by about 0.1.", "definition": "A barrier is the step in energy that a carrier meets in passing from the first layer into the second, as the mean of the superlattice's two interfaces. For electrons it is the second layer's conduction edge less the first's, and for holes the first layer's valence edge less the second's.", "barriers_eV": {"HSE06": {"electrons": -0.13, "holes": 0.307}, "HSE06 with spin–orbit coupling": {"electrons": -0.13, "holes": 0.33}}, "alignment_as_calculated": "of type II, with electrons in the second layer and holes in the first, whose edges lie 0.50 eV apart, though its smaller barrier is near enough to zero for the method's error to change the type", "first_layer": {"material": "Si0.09375Ge0.90625", "cell": "one special quasirandom structure of 32 atoms", "unstrained_a_by_Vegards_law_A": 5.63, "mean_strain_in_plane_percent": -2.56, "strain_along_growth_axis_percent": 1.8, "mean_tensile_stress_in_plane_GPa": -4.1, "mean_bond_lengths_A": {"Ge–Ge": 2.418, "Si–Ge": 2.382, "Si–Si": 2.344}, "band_gap_eV": {"HSE06": 0.724, "HSE06 with spin–orbit coupling": 0.634}, "HSE06_valleys_above_conduction_edge_eV": {"Δ": [0.0, 0.0, 0.4], "L": [0.15, 0.13, 0.13, 0.14], "X": [0.17, 0.17, 0.53], "Γ": [0.66]}, "splitting_of_top_two_valence_bands_from_its_parents_under_this_strain_eV": 0.133, "small_cells_own_highest_level_above_the_valence_edge_eV": -0.0, "structure_before_relaxing": {"cell_A": [[7.758, 0.0, 0.0], [0.0, 7.758, 0.0], [0.0, 0.0, 11.538]], "symbols": ["Si", "Si", "Ge", "Ge", "Ge", "Ge", "Ge", "Ge", "Ge", "Ge", "Ge", "Ge", "Ge", "Ge", "Ge", "Ge", "Ge", "Ge", "Si", "Ge", "Ge", "Ge", "Ge", "Ge", "Ge", "Ge", "Ge", "Ge", "Ge", "Ge", "Ge", "Ge"], "positions_A": [[0.0, 0.0, 0.721], [1.94, 0.0, 2.163], [1.94, 1.94, 3.606], [0.0, 1.94, 5.048], [0.0, 0.0, 6.49], [1.94, 0.0, 7.932], [1.94, 1.94, 9.374], [0.0, 1.94, 10.817], [0.0, 3.879, 0.721], [1.94, 3.879, 2.163], [1.94, 5.819, 3.606], [0.0, 5.819, 5.048], [0.0, 3.879, 6.49], [1.94, 3.879, 7.932], [1.94, 5.819, 9.374], [0.0, 5.819, 10.817], [3.879, 0.0, 0.721], [5.819, 0.0, 2.163], [5.819, 1.94, 3.606], [3.879, 1.94, 5.048], [3.879, 0.0, 6.49], [5.819, 0.0, 7.932], [5.819, 1.94, 9.374], [3.879, 1.94, 10.817], [3.879, 3.879, 0.721], [5.819, 3.879, 2.163], [5.819, 5.819, 3.606], [3.879, 5.819, 5.048], [3.879, 3.879, 6.49], [5.819, 3.879, 7.932], [5.819, 5.819, 9.374], [3.879, 5.819, 10.817]]}, "structure_after_relaxing": {"cell_A": [[7.758, 0.0, 0.0], [0.0, 7.758, 0.0], [0.0, 0.0, 11.463]], "symbols": ["Si", "Si", "Ge", "Ge", "Ge", "Ge", "Ge", "Ge", "Ge", "Ge", "Ge", "Ge", "Ge", "Ge", "Ge", "Ge", "Ge", "Ge", "Si", "Ge", "Ge", "Ge", "Ge", "Ge", "Ge", "Ge", "Ge", "Ge", "Ge", "Ge", "Ge", "Ge"], "positions_A": [[0.021, 0.004, 0.746], [1.914, 0.001, 2.127], [1.935, 1.909, 3.552], [-0.023, 1.936, 4.984], [-0.003, 0.005, 6.44], [1.939, 0.004, 7.876], [1.935, 1.936, 9.321], [0.004, 1.908, 10.777], [-0.005, 3.876, 0.722], [1.939, 3.88, 2.149], [1.935, 5.851, 3.553], [0.004, 5.822, 5.009], [0.001, 3.874, 6.435], [1.936, 3.875, 7.881], [1.935, 5.822, 9.32], [0.0, 5.851, 10.782], [3.857, 0.003, 0.746], [5.846, 0.026, 2.15], [5.822, 1.934, 3.576], [3.901, 1.932, 4.979], [3.882, 0.005, 6.441], [5.819, 0.001, 7.879], [5.824, 1.932, 9.325], [3.877, 1.934, 10.753], [3.884, 3.876, 0.722], [5.819, 3.852, 2.173], [5.821, 5.823, 3.577], [3.873, 5.826, 5.004], [3.878, 3.874, 6.436], [5.823, 3.879, 7.885], [5.825, 5.827, 9.324], [3.881, 5.824, 10.757]]}}, "second_layer": {"material": "Si0.40625Ge0.59375", "cell": "one special quasirandom structure of 32 atoms", "unstrained_a_by_Vegards_law_A": 5.561, "mean_strain_in_plane_percent": -1.35, "strain_along_growth_axis_percent": 0.76, "mean_tensile_stress_in_plane_GPa": -2.0, "mean_bond_lengths_A": {"Ge–Ge": 2.426, "Si–Ge": 2.383, "Si–Si": 2.352}, "band_gap_eV": {"HSE06": 0.901, "HSE06 with spin–orbit coupling": 0.834}, "HSE06_valleys_above_conduction_edge_eV": {"Δ": [0.0, 0.0, 0.17], "X": [0.14, 0.12, 0.26], "L": [0.42, 0.43, 0.44, 0.44], "Γ": [1.42]}, "splitting_of_top_two_valence_bands_from_its_parents_under_this_strain_eV": 0.084, "small_cells_own_highest_level_above_the_valence_edge_eV": 0.002, "structure_before_relaxing": {"cell_A": [[7.758, 0.0, 0.0], [0.0, 7.758, 0.0], [0.0, 0.0, 11.265]], "symbols": ["Si", "Si", "Ge", "Ge", "Ge", "Si", "Si", "Ge", "Ge", "Ge", "Ge", "Ge", "Ge", "Si", "Ge", "Ge", "Si", "Ge", "Si", "Ge", "Ge", "Si", "Ge", "Si", "Si", "Ge", "Ge", "Si", "Ge", "Ge", "Si", "Si"], "positions_A": [[0.0, 0.0, 0.704], [1.94, 0.0, 2.112], [1.94, 1.94, 3.52], [0.0, 1.94, 4.928], [0.0, 0.0, 6.336], [1.94, 0.0, 7.745], [1.94, 1.94, 9.153], [0.0, 1.94, 10.561], [0.0, 3.879, 0.704], [1.94, 3.879, 2.112], [1.94, 5.819, 3.52], [0.0, 5.819, 4.928], [0.0, 3.879, 6.336], [1.94, 3.879, 7.745], [1.94, 5.819, 9.153], [0.0, 5.819, 10.561], [3.879, 0.0, 0.704], [5.819, 0.0, 2.112], [5.819, 1.94, 3.52], [3.879, 1.94, 4.928], [3.879, 0.0, 6.336], [5.819, 0.0, 7.745], [5.819, 1.94, 9.153], [3.879, 1.94, 10.561], [3.879, 3.879, 0.704], [5.819, 3.879, 2.112], [5.819, 5.819, 3.52], [3.879, 5.819, 4.928], [3.879, 3.879, 6.336], [5.819, 3.879, 7.745], [5.819, 5.819, 9.153], [3.879, 5.819, 10.561]]}, "structure_after_relaxing": {"cell_A": [[7.758, 0.0, 0.0], [0.0, 7.758, 0.0], [0.0, 0.0, 11.207]], "symbols": ["Si", "Si", "Ge", "Ge", "Ge", "Si", "Si", "Ge", "Ge", "Ge", "Ge", "Ge", "Ge", "Si", "Ge", "Ge", "Si", "Ge", "Si", "Ge", "Ge", "Si", "Ge", "Si", "Si", "Ge", "Ge", "Si", "Ge", "Ge", "Si", "Si"], "positions_A": [[0.024, -0.0, 0.714], [1.951, -0.008, 2.047], [1.946, 1.906, 3.462], [-0.023, 1.931, 4.888], [-0.003, 0.004, 6.367], [1.956, 0.024, 7.731], [1.975, 1.935, 9.096], [0.035, 1.906, 10.494], [-0.005, 3.88, 0.689], [1.977, 3.888, 2.069], [1.974, 5.855, 3.486], [0.012, 5.826, 4.911], [0.027, 3.873, 6.337], [1.953, 3.854, 7.735], [1.97, 5.822, 9.1], [-0.022, 5.854, 10.499], [3.856, 0.003, 0.669], [5.809, 0.025, 2.069], [5.81, 1.934, 3.49], [3.901, 1.927, 4.892], [3.881, -0.022, 6.331], [5.802, -0.027, 7.737], [5.785, 1.907, 9.123], [3.848, 1.933, 10.517], [3.883, 3.877, 0.643], [5.78, 3.853, 2.091], [5.786, 5.823, 3.514], [3.868, 5.831, 4.915], [3.852, 3.9, 6.302], [5.807, 3.908, 7.743], [5.789, 5.852, 9.128], [3.898, 5.827, 10.521]]}}, "superlattice_before_relaxing": {"cell_A": [[7.758, 0.0, 0.0], [0.0, 7.758, 0.0], [0.0, 0.0, 34.004]], "symbols": ["Si", "Si", "Ge", "Ge", "Ge", "Ge", "Ge", "Ge", "Ge", "Ge", "Ge", "Ge", "Ge", "Ge", "Ge", "Ge", "Ge", "Ge", "Si", "Ge", "Ge", "Ge", "Ge", "Ge", "Ge", "Ge", "Ge", "Ge", "Ge", "Ge", "Ge", "Ge", "Si", "Si", "Ge", "Ge", "Ge", "Ge", "Ge", "Ge", "Ge", "Ge", "Si", "Ge", "Ge", "Ge", "Ge", "Ge", "Si", "Si", "Ge", "Ge", "Ge", "Si", "Si", "Ge", "Ge", "Ge", "Ge", "Ge", "Ge", "Si", "Ge", "Ge", "Si", "Ge", "Si", "Ge", "Ge", "Si", "Ge", "Si", "Si", "Ge", "Ge", "Si", "Ge", "Ge", "Si", "Si", "Si", "Si", "Ge", "Ge", "Ge", "Ge", "Ge", "Ge", "Si", "Ge", "Si", "Ge", "Si", "Ge", "Ge", "Si"], "positions_A": [[0.021, 0.004, 0.746], [1.914, 0.001, 2.127], [1.935, 1.909, 3.552], [7.736, 1.936, 4.984], [7.756, 0.005, 6.44], [1.939, 0.004, 7.876], [1.935, 1.936, 9.321], [0.004, 1.908, 10.777], [7.754, 3.876, 0.722], [1.939, 3.88, 2.149], [1.935, 5.851, 3.553], [0.004, 5.822, 5.009], [0.001, 3.874, 6.435], [1.936, 3.875, 7.881], [1.935, 5.822, 9.32], [0.0, 5.851, 10.782], [3.857, 0.003, 0.746], [5.846, 0.026, 2.15], [5.822, 1.934, 3.576], [3.901, 1.932, 4.979], [3.882, 0.005, 6.441], [5.819, 0.001, 7.879], [5.824, 1.932, 9.325], [3.877, 1.934, 10.753], [3.884, 3.876, 0.722], [5.819, 3.852, 2.173], [5.821, 5.823, 3.577], [3.873, 5.826, 5.004], [3.878, 3.874, 6.436], [5.823, 3.879, 7.885], [5.825, 5.827, 9.324], [3.881, 5.824, 10.757], [0.021, 0.004, 12.208], [1.914, 0.001, 13.589], [1.935, 1.909, 15.014], [7.736, 1.936, 16.446], [7.754, 3.876, 12.184], [1.939, 3.88, 13.611], [1.935, 5.851, 15.015], [0.004, 5.822, 16.472], [3.857, 0.003, 12.208], [5.846, 0.026, 13.613], [5.822, 1.934, 15.039], [3.901, 1.932, 16.441], [3.884, 3.876, 12.184], [5.819, 3.852, 13.636], [5.821, 5.823, 15.04], [3.873, 5.826, 16.466], [0.024, 7.758, 17.908], [1.951, 7.751, 19.241], [1.946, 1.906, 20.656], [7.735, 1.931, 22.081], [7.755, 0.004, 23.561], [1.956, 0.024, 24.925], [1.975, 1.935, 26.29], [0.035, 1.906, 27.688], [7.754, 3.88, 17.883], [1.977, 3.888, 19.263], [1.974, 5.855, 20.68], [0.012, 5.826, 22.105], [0.027, 3.873, 23.531], [1.953, 3.854, 24.929], [1.97, 5.822, 26.294], [7.737, 5.854, 27.693], [3.856, 0.003, 17.863], [5.809, 0.025, 19.262], [5.81, 1.934, 20.684], [3.901, 1.927, 22.086], [3.881, 7.736, 23.525], [5.802, 7.732, 24.931], [5.785, 1.907, 26.317], [3.848, 1.933, 27.711], [3.883, 3.877, 17.837], [5.78, 3.853, 19.285], [5.786, 5.823, 20.708], [3.868, 5.831, 22.108], [3.852, 3.9, 23.495], [5.807, 3.908, 24.936], [5.789, 5.852, 26.322], [3.898, 5.827, 27.715], [0.024, 7.758, 29.115], [1.951, 7.751, 30.448], [1.946, 1.906, 31.863], [7.735, 1.931, 33.288], [7.754, 3.88, 29.09], [1.977, 3.888, 30.47], [1.974, 5.855, 31.886], [0.012, 5.826, 33.312], [3.856, 0.003, 29.069], [5.809, 0.025, 30.469], [5.81, 1.934, 31.891], [3.901, 1.927, 33.293], [3.883, 3.877, 29.044], [5.78, 3.853, 30.492], [5.786, 5.823, 31.915], [3.868, 5.831, 33.315]]}, "superlattice_after_relaxing": {"cell_A": [[7.758, 0.0, 0.0], [0.0, 7.758, 0.0], [0.0, 0.0, 34.004]], "symbols": ["Si", "Si", "Ge", "Ge", "Ge", "Ge", "Ge", "Ge", "Ge", "Ge", "Ge", "Ge", "Ge", "Ge", "Ge", "Ge", "Ge", "Ge", "Si", "Ge", "Ge", "Ge", "Ge", "Ge", "Ge", "Ge", "Ge", "Ge", "Ge", "Ge", "Ge", "Ge", "Si", "Si", "Ge", "Ge", "Ge", "Ge", "Ge", "Ge", "Ge", "Ge", "Si", "Ge", "Ge", "Ge", "Ge", "Ge", "Si", "Si", "Ge", "Ge", "Ge", "Si", "Si", "Ge", "Ge", "Ge", "Ge", "Ge", "Ge", "Si", "Ge", "Ge", "Si", "Ge", "Si", "Ge", "Ge", "Si", "Ge", "Si", "Si", "Ge", "Ge", "Si", "Ge", "Ge", "Si", "Si", "Si", "Si", "Ge", "Ge", "Ge", "Ge", "Ge", "Ge", "Si", "Ge", "Si", "Ge", "Si", "Ge", "Ge", "Si"], "positions_A": [[0.016, 0.009, 0.74], [1.913, 0.004, 2.116], [1.937, 1.909, 3.543], [7.735, 1.938, 4.974], [7.755, 0.007, 6.434], [1.939, 0.005, 7.874], [1.934, 1.937, 9.323], [0.004, 1.909, 10.781], [7.755, 3.871, 0.709], [1.943, 3.877, 2.134], [1.934, 5.851, 3.54], [0.005, 5.821, 5.003], [0.001, 3.873, 6.431], [1.934, 3.874, 7.88], [1.934, 5.822, 9.321], [-0.001, 5.85, 10.786], [3.861, -0.016, 0.74], [5.846, 0.024, 2.147], [5.819, 1.936, 3.565], [3.901, 1.934, 4.973], [3.882, 0.006, 6.436], [5.819, 0.001, 7.877], [5.825, 1.932, 9.326], [3.876, 1.937, 10.755], [3.883, 3.896, 0.694], [5.815, 3.855, 2.158], [5.822, 5.822, 3.572], [3.872, 5.826, 4.997], [3.878, 3.875, 6.432], [5.824, 3.879, 7.884], [5.825, 5.827, 9.325], [3.881, 5.822, 10.759], [0.021, 0.003, 12.211], [1.917, -0.0, 13.59], [1.936, 1.903, 15.018], [7.739, 1.904, 16.455], [7.753, 3.876, 12.194], [1.939, 3.88, 13.622], [1.938, 5.856, 15.024], [0.002, 5.854, 16.478], [3.857, 0.003, 12.207], [5.843, 0.027, 13.612], [5.821, 1.922, 15.049], [3.897, 1.923, 16.456], [3.885, 3.876, 12.193], [5.819, 3.85, 13.652], [5.819, 5.834, 15.047], [3.876, 5.834, 16.488], [0.014, 7.761, 17.893], [1.943, 7.762, 19.227], [1.943, 1.902, 20.659], [7.734, 1.931, 22.084], [7.756, 0.003, 23.563], [1.957, 0.024, 24.928], [1.976, 1.936, 26.292], [0.036, 1.906, 27.69], [7.755, 3.875, 17.868], [1.975, 3.875, 19.256], [1.971, 5.857, 20.664], [0.015, 5.826, 22.105], [0.029, 3.874, 23.535], [1.954, 3.853, 24.932], [1.971, 5.821, 26.295], [7.736, 5.854, 27.694], [3.865, 0.009, 17.882], [5.815, 0.02, 19.268], [5.814, 1.934, 20.681], [3.902, 1.928, 22.083], [3.881, 7.735, 23.524], [5.801, 7.73, 24.932], [5.784, 1.906, 26.32], [3.847, 1.934, 27.714], [3.882, 3.869, 17.842], [5.782, 3.857, 19.281], [5.788, 5.822, 20.713], [3.864, 5.831, 22.104], [3.85, 3.901, 23.495], [5.806, 3.91, 24.938], [5.787, 5.852, 26.324], [3.899, 5.826, 27.717], [0.027, 7.758, 29.115], [1.953, 7.746, 30.451], [1.945, 1.905, 31.859], [7.741, 1.904, 33.293], [7.753, 3.881, 29.094], [1.977, 3.892, 30.473], [1.976, 5.855, 31.902], [0.002, 5.854, 33.325], [3.853, 0.002, 29.068], [5.807, 0.026, 30.461], [5.813, 1.922, 31.895], [3.897, 1.922, 33.29], [3.885, 3.877, 29.049], [5.78, 3.852, 30.503], [5.785, 5.835, 31.914], [3.88, 5.837, 33.326]]}, "run_times": ["r²SCAN+rVV10 relaxation of a strained layer in VASP, 2 runs (32 atoms): 1,527 to 1,539 s each on 16 vCPUs (AMD EPYC).", "r²SCAN and HSE06 levels of a strained layer in VASP, 2 runs (32 atoms): 1,822 to 4,132 s each on 16 vCPUs (AMD EPYC).", "r²SCAN levels of a strained layer, without and with spin–orbit coupling, in VASP, 2 runs (32 atoms): 753 to 1,201 s each on 16 vCPUs (AMD EPYC).", "r²SCAN relaxation of the superlattice in VASP (96 atoms): 669 s on 60 vCPUs (AMD EPYC)."]}